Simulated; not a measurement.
{"formula": "YRu2GeP", "space_group": "I4mm", "property": "plasma frequency and Fermi velocity", "method": {"name": "r²SCAN", "program": "The DFT code and BoltzTraP2 26.3.1", "known_error": "In our tests on 28 metals, its plasma frequencies missed the measured ones by 13% in the median and were mostly too high, most of all in the magnets Fe and FeSn, at 1.7 and 2.6 times the measured."}, "notes": ["BoltzTraP2 interpolated the bands from 264 irreducible k-points. The sums over the Fermi surface are at 300 K, without spin–orbit coupling. The plasma frequency is Drude's, unscreened. All electrons are taken to have one mean free path λ, which isn't calculated. Correlations that make electrons heavier are left out."], "structure": {"cell": {"a": 4.126, "c": 9.725}, "sites": [["Y", "2a", 0, 0, 0], ["Ru", "4b", 0, 0.5, 0.2408], ["Ge", "2a", 0, 0, 0.3755], ["P", "2a", 0, 0, 0.6332]], "relaxed_in": "r²SCAN", "starting_structure": "a calculated one from the Open Quantum Materials Database"}, "values": {"plasma_frequency_eV": 4.7, "rms_fermi_velocity_1e5_m_per_s": 6.58, "resistivity_times_mean_free_path_1e-16_ohm_m2": 14.9, "lowest_plasma_frequency_eV": 3.95, "highest_plasma_frequency_eV": 5.92, "resistivity_times_mean_free_path_along_best_axis_1e-16_ohm_m2": 9.56, "resistivity_times_mean_free_path_along_worst_axis_1e-16_ohm_m2": 20.6}, "ground_state": {"method": "r²SCAN", "program": "dft", "energy_above_hull_meV_per_atom": 0, "magnetic_order": "none"}, "notes_on_the_results": {"notes": ["The plasma frequency is 3.95 eV in the ab plane and 5.92 along c, with a root mean square of 4.70. On their own k-mesh, these sums have 0.32 states per eV and atom at the Fermi level.", "The resistivity times λ is 20.6 × 10⁻¹⁶ Ω m² in the ab plane and 9.56 along c, with a harmonic mean of 14.9."]}, "run_times": {"this_property": ["r²SCAN single point with band energies, 3 runs (5 atoms, 512 k-points): from 11 s (bands at 89 k-points) to 22 s (bands at 320 k-points) on 4 vCPUs (AMD EPYC), summing to 53 s.", "BoltzTraP2, band interpolation and Boltzmann transport, 2 runs (5 atoms, 5 bands): 6 s (89 irreducible k-points) and 6 s (264 irreducible k-points) on 4 vCPUs (AMD EPYC).", "Together these used 4.3 vCPU-minutes."]}}